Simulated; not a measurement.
{"formula": "LiAg2NpCl8", "space_group": "P2/m", "property": "magnetic ordering temperature, exchange couplings and magnons", "method": {"name": "r²SCAN linear response, with a classical Monte Carlo", "program": "The DFT code and UppASD 6.0.2", "known_error": "Our tests had too few crystals with such spins to give its error, but a weak ferromagnet's temperature can be over ten times too high."}, "notes": ["These values belong to the calculated collinear order, which may well not be the real one, and another order would have others.", "The spins are turned slightly, with all the electrons free to relax, and the energy is mapped on E = −Σ J e·e over pairs of unit vectors, so a positive J favours parallel spins.", "The response is on a k-mesh of 350 points, with 132 empty bands and a smearing of 0.1 eV.", "The Curie–Weiss temperature is much rougher than an ordering temperature, and can have the wrong sign where couplings compete.", "An element's sites are numbered as they come in the structure.", "The remaining notes are on the crystal's structure and ground state.", "A partly filled 5f shell has several states in r²SCAN, and a calculation can end in one that is up to 0.1 eV per atom above the lowest, with another gap and another ranking of the magnetic orders.", "The ground state's moments on neptunium are the spins alone, without the orbital moments that spin–orbit coupling brings. The real moments on neptunium, and their order, may be quite different, or they may vanish.", "Without a U, r²SCAN+rVV10 can turn an insulating oxide or halide with moments into a metal.", "r²SCAN+rVV10 can give a metal moments that are too large, or that the real one lacks, and can choose the wrong order."], "caution": "Some of these results are doubtful; see the notes after them.", "values": {"curie_temperature_K": null}, "structure": {"cell": {"a": 6.039, "b": 7.545, "c": 6.464, "beta": 94.73}, "sites": [["Li", "1a", 0, 0, 0], ["Ag", "2l", 0.5, 0.2287, 0.5], ["Np", "1b", 0, 0.5, 0], ["Cl", "2m", 0.2402, 0, 0.3399], ["Cl", "2n", 0.2669, 0.5, 0.3496], ["Cl", "4o", 0.2334, 0.2501, 0.8535]], "relaxed_in": "r²SCAN+rVV10", "starting_structure": "a calculated one from the Alexandria database"}, "ground_state": {"method": "r²SCAN+rVV10", "program": "dft", "energy_above_hull_meV_per_atom": 27, "magnetic_order": "ferromagnetic", "kind_of_order_is_decided_in_this_method": false}, "notes_on_the_results": {"notes": ["Because of the f moments of Np, none of the figures below is given as a value.", "An oxide or a halide without a gap is often a false metal, whose couplings can be far from the real crystal's.", "In this calculation it is a metal. Its spins are Np 2.00 μB, with what they induce around them. The moments on Ag (0.21 μB) and Cl1 (0.15 μB) count as induced, and not as spins. Spin–orbit coupling is left out, and the functional describes the f moments of Np badly, so what follows may be far from the truth.", "The chief couplings in meV, each with the first atom's number of such neighbours: Np–Np +0.33 (2 at 6.04 Å), +0.30 (2 at 6.46 Å), +1.73 (2 at 7.55 Å), +3.13 (2 at 8.47 Å), +0.12 (4 at 9.66 Å), +0.89 (4 at 11.35 Å).", "All of one atom's couplings add up to: Np +12.0 meV. The model fades them out between 7 and 14 Å, and each sum is of the faded ones, though the chief couplings are given whole.", "In the model this order is stable against every small turn, so no spiral, canting or other order lies lower.", "In a classical Monte Carlo (UppASD) it orders at 33 K, against 46 K in mean field. The order's stiffness depends on distant couplings, which fade out of the model between 7 and 14 Å, so the Monte Carlo's figure is rough. The Curie–Weiss temperature is +46 K.", "Magnons, by UppASD's linear spin-wave theory without anisotropy: their band is 20 meV wide, and the stiffness D of ħω = Dq² is 90 meV Å², the geometric mean of three principal values that run from 19 to 260. That is an exchange stiffness A of 0.25 pJ/m. But the long waves depend too much on distant couplings for that to be given as a value. The higher magnons would be broadened by the electrons' spin flips.", "The remaining notes are on the crystal's structure and ground state.", "The magnetic order is undecided, since the lowest states are too close to rank with confidence.", "The magnetic order is in doubt, since the runs that ranked the orders may have filled the orbitals differently.", "The ground state's Fermi level lies about 0.2 eV below a gap of about 0.9 eV, with 1 hole between them for every 12 atoms. r²SCAN puts the filled 5f levels of neptunium too high and the empty ones too low, which can close a gap, and then makes its magnetic order unreliable.", "Spin–orbit coupling takes the ground state's density of states at the Fermi level from 0.10 to 0.29 per eV per atom."]}, "run_times": {"this_property": ["r²SCAN single point (12 atoms, 60 k-points, spin-polarised, light settings): 45 s on 4 vCPUs (AMD EPYC).", "r²SCAN single point with exchange couplings (12 atoms, 350 k-points, spin-polarised): 26 min on 16 vCPUs (Intel Xeon).", "UppASD, classical Heisenberg Monte Carlo temperature scan with the model's ground state and spin waves (1 spin and 17 couplings per cell, supercells of some thousands of spins): 16 s on 16 vCPUs (Intel Xeon).", "Together these used 7.1 vCPU-hours."]}}